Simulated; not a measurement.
{"fragment": "HCOOH", "formula": "CH2O2", "covered_by": "(EtCp)*, 3 in the cell, or 1.9 a nm²", "abbreviations": {"EtCp": "ethylcyclopentadienyl, C7H9"}, "face": "Ir(111)", "about": "Part of a network of reactions for the thermal atomic layer deposition of Ir on itself. The slab was cut from the crystal at rev-vdW-DF2's lattice (a = 3.859 Å), and is 11.1 Å thick, with its lowest 67% of atoms held. In rev-vdW-DF2's tests of this slab with Cl, CO and an adatom, a finer k-mesh than the energies' moved an energy of adsorption by up to 0.02 eV (1.0%), a wider cell (where the site was the same) by 0.05 eV (2.3%), and more held layers by 0.06 eV (2.9%), where the percentages are of those energies' mean size.", "method": "Plane-wave PAW DFT in our DFT code. rev-vdW-DF2 made the structures and vibrations, from starts that learned potentials proposed, and r²SCAN+rVV10, optB88-vdW and RPBE are single points on those structures. optB88-vdW is close kin to rev-vdW-DF2, so their agreement shows little. RPBE has no dispersion, so it binds large fragments too weakly, to the slab and to each other. A star marks what is adsorbed. Energies are electronic, with no zero-point energy unless they say so. PET-MAD ran with D3 dispersion. The slab is Ir150, with its lowest 100 atoms held, in a cell of 1.61 nm² by 30 Å, with a dipole correction. Its k-mesh is 2×2 shifted for structures and 3×3 shifted for energies, which are extrapolated from a Gaussian smearing of 0.2 eV. Each energy had a search for lower electronic states. rev-vdW-DF2's also tested for a magnet, and the other methods have spin only where it found one. In a bond or a structure the slab's atoms are marked (s) and the layer's (l), and z is from the slab's highest atom under the layer alone. Atoms count as bonded within 1.22 times the sum of their covalent radii plus 0.1 Å, and hollows of different stacking aren't told apart. Wavenumbers are with the slab held still, so by the reduced mass the stretch of a bond to one of its atoms is too low, by up to about half where that atom is much the lighter. The layer is held still too, so the stretch of a heavy atom's bond to one of its light atoms can be several times too low. The layer's copies are spectators, and whatever the equation names is added to them. Every structure has that same count, which stay whole on the slab but are arranged anew, and its energy is taken against the layer alone, as its own search arranged it, which needn't be the lowest way. What is added can squeeze the spectators into the rest of a small cell, which can cost more than on a wide face at this coverage. Only a metal atom that is added, bare or in a complex, may bond to spectators, and not if one of its ligands is their like. Any other bond to one counts as another species, and so as another step. Whether such a layer would form, or last at a process's temperature, isn't tested here.", "the_layer_alone_in_rev-vdW-DF2": {"copies_by_their_bonds": {"C to 1 Ir (×5)": 3}}, "known_errors": ["Against 9 binding energies of H, O and small molecules on Ru, Rh and Ir, derived from measurements, the mean absolute error was 0.33 eV (29% of the mean size) in rev-vdW-DF2, 0.49 (43%) in r²SCAN+rVV10, 0.33 (29%) in optB88-vdW and 0.29 (25%) in RPBE. In rev-vdW-DF2, all of them were too strong. RPBE's error is mostly that of NH₃ and two alkanes, which it binds too weakly or not at all. In rev-vdW-DF2, 7 differences between them of over 0.2 eV (0.61 on average) were 25% off, and 100% had the right sign. So rev-vdW-DF2 missed our pass mark (0.2 eV and 25%, with differences under 50% off and 85% right in sign). Trends between faces are barely tested. No measured case had a halogen, a precursor or a large ligand, or was on Mo or a compound.", "That check is of clean faces. Among spectators only two values were checked, water's binding among O on Ru and CO's barrier to burning among O on Rh (with 0.44 of a layer, against the measured 0.5), and the mean absolute error was 0.18 eV (20% of the mean size) in rev-vdW-DF2, 0.33 (37%) in r²SCAN+rVV10, 0.18 (21%) in optB88-vdW and 0.27 (30%) in RPBE. These are too few for a pass.", "A lower arrangement may exist. A fragment that is no step's reactant has seldom had such a start.", "Of 161 random states and tops on covered faces, a search twice as long from another seed found one lower by over 0.1 eV for 29 (18%), by 1.12 eV at most, and only a higher one for 25. It found one for 1 of the 2 that had none.", "In 14 random cases with no spin in the narrower cells, VASP's r²SCAN+rVV10 gave the saddles' heights over their two ends within 0.008 eV of this program's on average (1.0% of their mean size), and 0.04 eV at worst."], "search": "The learned potential PET-MAD relaxed 73 starts, and then 32 changes to the lowest. Some were set aside, as it broke up (3 starts). Another learned potential relaxed the lowest again. DFT relaxed 4 of the proposed structures.", "reaction": "HCOOH(g) → HCOOH*", "its_energy_eV": {"covered": {"rev-vdW-DF2": -0.61, "r²SCAN+rVV10": -0.7, "optB88-vdW": -0.71, "RPBE": -0.08, "range": "0.63 eV, 120% of their mean size (0.10 eV without RPBE)", "signs": "agree"}, "clean": {"rev-vdW-DF2": -0.74, "r²SCAN+rVV10": -0.96, "optB88-vdW": -0.75, "RPBE": -0.06}}, "rise_from_the_clean_face_eV": {"rev-vdW-DF2": 0.13, "r²SCAN+rVV10": 0.26, "optB88-vdW": 0.05, "RPBE": -0.02, "range": "0.28 eV, 243% of their mean size (0.21 eV without RPBE)", "signs": "too near zero to tell"}, "in_rev-vdW-DF2": {"bonded": "no bond to the slab", "bonded_on_the_clean_face": "O to 1 Ir", "bonds_to_the_slab_Å": "none, and the nearest contact is 2.52 Å", "own_bonds_Å": {"O1–C2": 1.21, "C2–H3": 1.11, "C2–O4": 1.33, "O4–H5": 1.01}, "bader_charge_e": -0.09, "bader_charges_e": {"O1": -1.16, "C2": 1.58, "H3": 0.05, "O4": -1.11, "H5": 0.55}, "work_function_eV": {"the_layer_alone": 3.85, "with_it": 3.87}, "wavenumbers_cm-1": "38 57 59 65 112 131 624 744 1005 1111 1262 1355 1698 2898 3005", "to_the_nearest_spectators_Å": ["O1–H(l) 2.40", "O1–H(l) 2.41", "O4–H(l) 2.66"], "structure_Å": "O1 0.00 0.00 3.36; C2 -0.79 0.82 3.79; H3 -1.05 0.92 4.86; O4 -1.46 1.73 3.07; H5 -1.25 1.64 2.09; H(l) 0.40 -2.13 2.32; H(l) 1.86 1.19 2.40; H(l) -3.88 0.86 2.40"}, "notes": ["Some of the clean face's values are from a cell of another width.", "HCOOH* is bound differently on the clean face (O to 1 Ir), so the two faces' values are of unlike states."], "run_times": ["a search for a fragment's layers with the learned potential PET-MAD (262 atoms): 4,219 s on 16 vCPUs (AMD EPYC).", "anneals by molecular dynamics, and relaxations with a learned potential, and not DFT (198 atoms): 129 s on one shared H100.", "relaxations with a learned potential, and not DFT, 2 runs (198 to 203 atoms): 2 s each on one shared H100.", "rev-vdW-DF2 relaxation of a slab in our DFT code, 8 runs (198 to 203 atoms): 288 to 853 s each on 16 vCPUs (AMD EPYC, Intel Xeon).", "a run of our DFT code that needed more memory, 2 runs (198 atoms): 354 to 375 s each on 16 vCPUs (AMD EPYC).", "rev-vdW-DF2 single point on a slab in our DFT code, with a search for lower electronic states, 4 runs (198 to 203 atoms): 757 to 2,335 s each on 32 vCPUs (AMD EPYC, Intel Xeon).", "a search for a fragment's poses with the learned potential PET-MAD (155 atoms): 1,364 s on 16 vCPUs (AMD EPYC).", "a search for a fragment's poses among spectators with the learned potential PET-MAD (203 atoms): 879 s on 16 vCPUs (AMD EPYC).", "r²SCAN+rVV10 single point on a slab in our DFT code, with a search for lower electronic states (198 atoms): 1,107 s on 16 vCPUs (AMD EPYC).", "optB88-vdW single point on a slab in our DFT code, with a search for lower electronic states (198 atoms): 340 s on 16 vCPUs (AMD EPYC).", "RPBE single point on a slab in our DFT code, with a search for lower electronic states (198 atoms): 311 s on 16 vCPUs (AMD EPYC).", "rev-vdW-DF2 single point on a slab in our DFT code, with a search for lower electronic states (198 atoms): 130 s on 16 vCPUs (AMD EPYC).", "rev-vdW-DF2 force constants of an adsorbate by finite differences in our DFT code (203 atoms): 2,367 s on 16 vCPUs (AMD EPYC).", "r²SCAN+rVV10 single point on a slab in our DFT code, with a search for lower electronic states (203 atoms): 539 s on 32 vCPUs (Intel Xeon).", "optB88-vdW single point on a slab in our DFT code, with a search for lower electronic states (203 atoms): 435 s on 32 vCPUs (Intel Xeon).", "RPBE single point on a slab in our DFT code, with a search for lower electronic states (203 atoms): 126 s on 32 vCPUs (AMD EPYC)."]}